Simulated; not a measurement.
{"formula": "Sr4LaMn5O15", "space_group": "P-1", "property": "magnetic ground state among collinear orders", "method": {"name": "r²SCAN+U (U = 1.7 eV on Mn)", "program": "dft", "known_error": "On oxides and halides with a U in our tests, it told rightly whether a magnet has a net moment or is an antiferromagnet in 158 of 184, missed measured ordered moments by 0.3 μB on average, and gave an order to 10 of 11 that really have none. Its competing phases and elements may have used any of our builds. Put on one zero, their energies agreed within 0.13 meV per atom in nine of ten, but about one magnetic run in fifty ended in another state."}, "notes": ["The moments are spins alone, and a site's is that within a sphere whose radius is about 0.4 of its atom's shortest bond.", "A label such as Mn2 counts that element's sites, in the structure's order."], "caution": "Some of these results are doubtful; see the notes after them.", "structure": {"cell": {"a": 5.393, "b": 6.627, "c": 8.585, "alpha": 74.36, "beta": 71.98, "gamma": 89.34}, "sites": [["Sr", "2i", 0.2007, 0.7997, 0.5988], ["Sr", "2i", 0.3995, 0.5975, 0.2014], ["La", "1a", 0, 0, 0], ["Mn", "1c", 0, 0.5, 0], ["Mn", "2i", 0.2006, 0.3017, 0.5986], ["Mn", "2i", 0.3991, 0.0998, 0.2018], ["O", "1d", 0.5, 0, 0], ["O", "1g", 0, 0.5, 0.5], ["O", "1h", 0.5, 0.5, 0.5], ["O", "2i", 0.0986, 0.3955, 0.8032], ["O", "2i", 0.1009, 0.9012, 0.2923], ["O", "2i", 0.1989, 0.2966, 0.098], ["O", "2i", 0.2943, 0.7051, 0.9022], ["O", "2i", 0.299, 0.1962, 0.401], ["O", "2i", 0.3935, 0.0995, 0.7058]], "relaxed_in": "r²SCAN+U (U = 1.7 eV on Mn)", "starting_structure": "a calculated one from the Materials Project"}, "values": {"magnetic_order": "antiferromagnetic", "kind_of_order_is_decided_in_this_method": true, "net_moment_μB_per_formula_unit": 0.0, "site_moments_μB": {"Mn2": [2.78, -2.78], "Mn3": [2.75, -2.75], "Mn1": [2.75, -2.75]}, "list_of_orders": [{"order": "the ground state's order (spins opposed in 1/4 of the Mn–Mn pairs at 3.81 Å, 2/5 at 3.83 Å and none at 3.86 Å)", "energy_meV_per_magnetic_atom": -3.6}, {"order": "parallel spins", "energy_meV_per_magnetic_atom": 0}, {"order": "spins opposed in half of the Mn–Mn pairs at 3.81 Å, 1/5 at 3.83 Å and all at 3.86 Å", "energy_meV_per_magnetic_atom": 0.2}, {"order": "spins opposed in none of the Mn–Mn pairs at 3.81 Å, 3/10 at 3.83 Å and none at 3.86 Å", "energy_meV_per_magnetic_atom": 1.9}, {"order": "spins opposed in all of the Mn–Mn pairs at 3.81 Å, all at 3.83 Å and all at 3.86 Å", "energy_meV_per_magnetic_atom": 98}]}, "ground_state": {"method": "r²SCAN+U", "program": "dft", "energy_above_hull_meV_per_atom": 15}, "notes_on_the_results": {"notes": ["By their coarse meshes of k-points, the list's energies can be several meV off.", "The crystal's relaxation began in space group P1 with 50 atoms in the primitive cell, and ended within 0.03 Å of the higher symmetry of space group P-1.", "Spins are opposed in all of the Mn2–Mn2 pairs at 3.77 Å and in all of the Mn1–Mn3 pairs at 3.79 Å. The spins form alternating (1 −1 1) layers, 3.8 Å apart. The pairs that O bridges at over 140° are Mn–O–Mn at 3.77 Å (180°) and 3.79 Å (176 to 178°), all opposed; and Mn–O–Mn at 3.84 Å (176 to 180°) and 3.88 Å (180°), all parallel.", "This is the lowest state found from 92 collinear starts. The list's distances and energies, per Mn, are from rougher runs with fewer k-points, on the structure relaxed from parallel spins. With the two compared states relaxed and with the full k-points, this state lies 5.5 meV per Mn below parallel spins. The list leaves out further states, from +2.7 up.", "The electrons with a U may settle in several states, and this is the lowest that a search found in this cell.", "The crystal comes out as a metal with its U, which suits insulators: a U favours moments, and an order of charges or orbitals that would open a gap can be missed."]}}